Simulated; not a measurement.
{"property": "formation energy and charge levels of a defect in a 2D semiconductor or insulator", "host": "monolayer HfSe₂ (1T)", "formula": "HfSe2", "defect": "an adatom of N", "symbol": "N_ad", "series": ["Adatoms on monolayer HfSe₂, with what is put in changing", "Monolayers with N as an adatom, with the host changing"], "method": "Plane-wave PAW DFT in our DFT code, on a free-standing monolayer that repeats only in its plane, with no symmetry and no vibrations. r²SCAN+rVV10 made 97 rough relaxations in a cell of 36 sites at one k-point, from different sites, remade bonds, random moves and net spins, and from the lowest neutral shapes among 120 relaxations in the learned potential PET-MAD and in another. r²SCAN+rVV10 relaxed the lowest few at each charge in the main cell of 108 sites at Γ, and HSE06, which has no dispersion here, relaxed the lowest few of those, and each charge's shape at the next. r²SCAN+rVV10 also tried HSE06's lowest. rev-vdW-DF2 relaxed only r²SCAN+rVV10's lowest, or failing that HSE06's. Each of these three functionals has its own lattice, which is held. Forces were brought under 0.025 eV/Å. The charges from −2 to +2 were tried. The screened hybrid is a single point on HSE06's structure. It is r²SCAN with a share of exact exchange that follows the sheet's calculated screening, from 8% at short range to 100% at long range. Spin–orbit coupling is only in the values that name it, which are single points with any moment along the normal. Each listed charge's lowest state in the main cell was tested by our DFT code's search for lower electronic states. A charged cell is corrected to a lone defect by our own form of the dielectric-slab correction (after Komsa and others, Phys. Rev. X 4, 031044), with r²SCAN+rVV10's static polarisabilities and the far atoms' potentials.", "lab_check_and_known_error": "This kind missed its lab check for levels, sites and ionisation energies, and passed it for the type of doping. The levels were measured by tunnelling in Mo and W dichalcogenides on substrates, while these sheets are free, and are themselves uncertain by 0.1 to 0.35 eV. With spin–orbit shifts added, HSE06's one-electron levels missed 21 measured depths by 0.30 eV on average (14% of the gap, against a mark of 10%), mostly by being shallower, and ordered 87% of clearly different pairs rightly. Its charge transition levels missed 12 by 0.29 eV (15%), the screened hybrid's by 0.27 (14%), and both ordered only 55% rightly. HSE06 had the measured type of doping in 24 of 26 cases, and the site, shape or spin in 10 of 14, some of them measured on thicker crystals, and two hosts' ionisation energies missed by 3% on average. Before doubtful measurements were set aside those were 25 of 29, 10 of 15 and, for three hosts, 6%. No formation energy was checked against a measurement. In r²SCAN+rVV10, and mostly in Mo and W dichalcogenides, a cell about twice as large moved formation energies and levels by 0.02 eV on average (under 1% of the mean energy or gap), though a shallow carrier's can move by 0.2. In that functional VASP repeated 49 formation energies to 0.02 eV on average (0.7% of their mean size), and 99 levels to under 0.01 eV (0.3% of the gap). In 59 cases from across this kind, a search with three times the starts found an HSE06 state that was over 0.1 eV lower (4% of a typical gap) at 10 of 195 charges, by up to 0.85 eV, though at none in a Mo or W dichalcogenide.", "definitions": "A defect counts as named while its guests stay near their sites and no other atom leaves its own by most of a bond. Other defects of the same atoms, such as swaps, weren't searched in full. Charge transition levels are thermodynamic, between the lowest shapes and spins found at each charge, and include the weakly screened energy of charging a sheet in vacuum. Of the band gaps, only the screened hybrid's and G₀W₀'s have that energy too, so a level just beyond another method's edge (a negative depth) can be inside a free sheet's gap. The screened hybrid's depths can be a few tenths of an eV too large, as its gap is mostly wider than G₀W₀'s and lacks spin–orbit coupling. A substrate or a dielectric would narrow the gap, and make donors and acceptors shallower. A carrier spreads over the cell if its mean weight on the outer half of the atoms is over 60% of that on all. A charge that is only such a carrier isn't counted, and a method that doesn't hold a charge has no value for its levels. A defect that is positive at mid-gap acts as a donor, and one that is negative as an acceptor, while a neutral one may still be a deep trap. There two charges are given where a level lies within 0.1 eV, and a neutral defect's spread carrier counts as given up. The screening length is 2π times the in-plane polarisability. One-electron levels are Kohn–Sham eigenvalues above that method's valence band, aligned by the far atoms with no charge correction. They're among the ten bands on either side of the last filled one, less those that spread over the cell. Without spin or spin–orbit coupling each holds two electrons. HSE06's solid reservoirs have r²SCAN+rVV10's cells, which are scaled to its own minimum unless they hold layers, chains or molecules. In a limit that is rich in one of the host's elements, the monolayer sets the other's, and no further compound is considered. A method in which the monolayer is unstable against its elements has no such limits. Heights count from the bent sheet, and nearest atoms are in Å from the defect's middle, with z along the normal. Moments are Hirshfeld's. A small v is a vacancy.", "notes": ["In HSE06 and r²SCAN+rVV10 neutral N_ad is metastable, since the same atoms are lower as another defect, which is described at the end. No barrier between them was calculated, and no other neutral value is of that form.", "At the charge +2, r²SCAN+rVV10 didn't hold a further hole at the defect.", "At the charge -1 the atoms ended in HSE06 as another defect than when neutral, or didn't settle, so the levels and the stable charges leave it out.", "At the charge -2, r²SCAN+rVV10 didn't hold a further electron at the defect, though a run held it with the same atoms as another defect."], "host_values": {"lattice_constants_Å": {"HSE06": [3.771], "r²SCAN+rVV10": [3.755], "rev-vdW-DF2": [3.75]}, "bonds_in_HSE06_Å": {"Hf–Se": [2.68]}, "band_gap_eV": {"HSE06": 1.36, "screened hybrid": 2.06, "r²SCAN+rVV10": 0.95, "rev-vdW-DF2": 0.57, "r²SCAN+rVV10 with spin–orbit coupling": 0.78, "G₀W₀ from r²SCAN, on HSE06's structure": 2.03}, "valence_band_from_the_vacuum_eV": {"HSE06": -6.14, "screened hybrid": -6.49, "r²SCAN+rVV10": -5.9, "rev-vdW-DF2": -5.69, "r²SCAN+rVV10 with spin–orbit coupling": -5.71}, "static_screening_length_in_r²SCAN+rVV10_Å": 133.8, "formation_energy_eV_per_formula_unit": {"HSE06": -4.65, "r²SCAN+rVV10": -4.4, "rev-vdW-DF2": -3.82}}, "formation_energy_when_neutral_eV": {"caution": "Some of these results are doubtful; see the notes after them.", "from N₂ gas": {"HSE06": 3.42, "r²SCAN+rVV10": 3.13, "rev-vdW-DF2": 2.92}, "notes_on_the_results": {"caution": ["At the charge 0 the same atoms were 1.9 eV lower as another defect, in HSE06, which isn't counted."]}}, "energy_released_as_the_free_neutral_atom_joins_the_sheet_eV": {"HSE06": 1.48, "r²SCAN+rVV10": 1.66, "rev-vdW-DF2": 2.24}, "charge_with_the_Fermi_level_at_mid_gap": {}, "charges_stable_within_the_gap": {"HSE06": [1, 0], "screened hybrid": [1, 0]}, "charge_transition_levels": [{"transition": "(+1/0)", "caution": "Some of these results are doubtful; see the notes after them.", "from_the_vacuum_eV": {"HSE06": -5.72, "screened hybrid": -5.88, "r²SCAN+rVV10": -5.82, "rev-vdW-DF2": -5.7, "r²SCAN+rVV10 with spin–orbit coupling": -5.81}, "above_the_valence_band_eV": {"HSE06": 0.42, "screened hybrid": 0.61, "r²SCAN+rVV10": 0.08, "rev-vdW-DF2": 0.0, "r²SCAN+rVV10 with spin–orbit coupling": -0.1}, "below_the_conduction_band_eV": {"HSE06": 0.95, "screened hybrid": 1.44, "r²SCAN+rVV10": 0.88, "rev-vdW-DF2": 0.57, "r²SCAN+rVV10 with spin–orbit coupling": 0.88}, "notes_on_the_results": {"caution": ["At the charge +1 the same atoms were 1.1 eV lower as another defect, in r²SCAN+rVV10's rough search, which isn't counted. At the charge 0 the same atoms were 1.9 eV lower as another defect, in HSE06, which isn't counted."]}}], "agreement_of_the_methods": "HSE06, r²SCAN+rVV10 and rev-vdW-DF2 agree on the sign of the formation energy from the elements, and span 0.50 eV, or 15% of the largest. From the vacuum, the 4 functionals' (+1/0) levels span 0.18 eV, or 13% of HSE06's gap.", "states": [{"charge": 1, "method": "HSE06", "net_spin_μB": 0, "structure": "One N lies 0.26 Å beyond the sheet's outer plane of atoms, in a hollow, with 2 Se at 1.90 Å and 1 Hf at 2.01 Å. The sheet bends by 0.1 Å across the cell.", "Bader_charges_e": ["N -1.15"], "one_electron_levels_in_the_gap_eV": {"HSE06": [], "r²SCAN+rVV10 with spin–orbit coupling": []}, "charge_correction_eV": 0.43, "nearest_atoms": ["N 0.00 0.00 1.79", "Se 1.74 -0.77 1.71", "Se -1.74 -0.77 1.71", "Hf 0.00 0.76 -0.07", "Se 0.00 2.98 1.48", "Se 0.00 -1.50 -1.59", "Se 0.00 -3.84 1.41", "Hf 1.85 -2.78 -0.19", "Hf -1.86 -2.78 -0.19"], "next_states_found": [{"higher_by_eV": {"HSE06": 0.49}, "net_spin_μB": 0, "structure": "One N lies 0.52 Å beyond the sheet's outer plane of atoms, with 1 Se at 1.76 Å and 1 Hf at 2.07 Å."}]}, {"charge": 0, "method": "HSE06", "net_spin_μB": 1, "structure": "One N lies 0.65 Å beyond the sheet's outer plane of atoms, bridging two atoms, with 1 Se at 1.82 Å and 1 Hf at 2.04 Å. The sheet bends by 0.1 Å across the cell.", "largest_moments_μB": ["N 0.56", "Se 0.15"], "Bader_charges_e": ["N -0.96"], "one_electron_levels_in_the_gap_eV": {"HSE06": ["1.16: down, empty, 42% on Hf, 36% on Se, 22% on N"], "r²SCAN+rVV10 with spin–orbit coupling": ["0.52: empty"]}, "nearest_atoms": ["N 0.00 0.00 2.33", "Se -1.53 -0.87 1.89", "Hf 0.64 0.38 0.43", "Se 2.75 -0.76 1.71", "Se 0.70 2.78 1.71", "Hf -1.18 -2.97 -0.02", "Hf -3.17 0.47 -0.03", "Se 0.67 -3.97 1.62", "Se 0.68 -1.68 -1.35", "Se -3.11 2.58 1.60", "Se -1.12 1.44 -1.35"], "next_states_found": [{"higher_by_eV": {"HSE06": 0.72}, "net_spin_μB": 1, "structure": "One N lies 0.26 Å beyond the sheet's outer plane of atoms, in a hollow, with 2 Se at 1.90 Å and 1 Hf at 2.01 Å."}]}], "lowest_neutral_shapes_of_the_search": [{"method": "r²SCAN+rVV10, roughly, in the small cell", "above_the_lowest_eV": 0.0, "net_spin_μB": 1, "structure": "One N lies 0.58 Å beyond the sheet's outer plane of atoms, bridging two atoms, with 1 Se at 1.82 Å and 1 Hf at 2.03 Å."}, {"method": "r²SCAN+rVV10, roughly, in the small cell", "above_the_lowest_eV": 1.73, "net_spin_μB": 1, "structure": "One N lies 1.71 Å beyond the sheet's outer plane of atoms, in line with a site of Se along the normal, with 1 Se at 1.77 Å."}], "the_same_neutral_atoms_as_another_defect": {"lower_by_eV": {"HSE06": 1.93, "r²SCAN+rVV10": 2.11}, "method": "HSE06", "net_spin_μB": 1, "structure": "One N lies 0.75 Å from the sheet's middle plane, bridging two atoms, with 1 Se at 1.86 Å and 3 Hf at 2.04 and 2.19 (×2) Å. Of the host's atoms, these have drawn together: Hf–Hf from 3.77 to 3.39 Å. Of the host's atoms, these have drawn apart: Hf–Se from 2.68 to 3.79 Å. The sheet bends by 0.2 Å across the cell."}, "run_times": ["r²SCAN+rVV10 single point in our DFT code (36 atoms): 17 s on 4 vCPUs (AMD EPYC).", "r²SCAN+rVV10 rough relaxations of the search, up to eight in turn, in our DFT code, 18 runs (37 atoms): 25 to 1,768 s each on 4 vCPUs (AMD EPYC 9755).", "relaxations with a learned potential, and not DFT (37 atoms): 3 s on one shared H100.", "relaxations with the learned potential PET-MAD, and not DFT (37 atoms): 161 s on 16 vCPUs (AMD EPYC).", "r²SCAN+rVV10 single point in our DFT code, 5 runs (108 to 109 atoms): 94 to 274 s each on 16 vCPUs (AMD EPYC, Intel Xeon 6975P-C).", "r²SCAN+rVV10 relaxation in our DFT code, 8 runs (109 atoms): 273 to 1,166 s each on 16 vCPUs (AMD EPYC 9755, Intel Xeon 6975P-C).", "HSE06 single point in our DFT code (108 atoms): 19 s on one H100.", "HSE06 relaxation in our DFT code, 8 runs (109 atoms): 17 to 48 s each on one H100.", "r²SCAN+rVV10 relaxation in our DFT code, in which at least one calculation stopped for want of memory (109 atoms): 1,355 s on 16 vCPUs (AMD EPYC 9755).", "r²SCAN+rVV10 relaxation in our DFT code (109 atoms): 39 s on one H100.", "r²SCAN+rVV10 search for a lower electronic state in our DFT code, 2 runs (109 atoms): 803 to 972 s each on 16 vCPUs (AMD EPYC 9755, Intel Xeon 6975P-C).", "HSE06 search for a lower electronic state in our DFT code, 4 runs (109 atoms): 67 to 114 s each on one H100.", "r²SCAN+rVV10 search for a lower electronic state in our DFT code, in which at least one calculation stopped for want of memory, 2 runs (109 atoms): 502 to 525 s each on 16 vCPUs (AMD EPYC 9755, Intel Xeon 6975P-C).", "r²SCAN+rVV10 search for a lower electronic state in our DFT code, 2 runs (109 atoms): 20 to 34 s each on one H100.", "screened hybrid single point in our DFT code (108 atoms): 45 s on one H200.", "screened hybrid single point with a search for a lower electronic state in our DFT code, 3 runs (109 atoms): 88 to 193 s each on one H100.", "rev-vdW-DF2 single point in our DFT code (108 atoms): 130 s on 16 vCPUs (AMD EPYC).", "rev-vdW-DF2 relaxation with a search for a lower electronic state in our DFT code, 3 runs (109 atoms): 211 to 608 s each on 16 vCPUs (AMD EPYC 9755, Intel Xeon 6975P-C).", "r²SCAN+rVV10 spin–orbit single point in our DFT code (108 atoms): 25 s on one H200.", "r²SCAN+rVV10 spin–orbit single point with a search for a lower electronic state in our DFT code, 3 runs (109 atoms): 33 to 61 s each on one H100."]}